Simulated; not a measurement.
{"formula": "ZrNiSi2", "space_group": "Immm", "property": "optical response and colour of a metal", "method": {"name": "r²SCAN", "program": "dft", "known_error": "In our tests on 21 metals, its reflectance near 633 nm missed the measured one by 4 percentage points in the median, but by 19 to 28 in copper, TiN and AuAl₂, and in an earlier test by 38 in VN."}, "notes": ["The spectrum is that of independent particles, without local fields or spin–orbit coupling. The free electrons' damping isn't calculated, but taken as 0.1 eV. The transitions between bands are smeared by 0.1 eV, and their lifetimes, which would smooth peaks and dips, are left out.", "A reflectance is a flat surface's at normal incidence, and the colour is that of its mirror reflection in daylight. They and ε are means over polarisations. The film is free-standing and has that mean ε, and the sunlight is AM1.5G. The sphere is far smaller than the wavelength, and a value for a range is a mean over photon energy.", "The lowest plasmon is taken as the first energy at which ε₁ rises through zero with an ε₂ under 2, or under 5 if that zero is sharp. The strongest peak of energy loss can lie far higher. Over 8 eV ε₁ often grazes zero, so the plasmon can be many eV wide, and another zero could have counted. Its energy hasn't been tested against measurement."], "values": {"unscreened_plasma_energy_of_free_electrons_eV": 2.5, "least_unscreened_plasma_energy_over_polarisations_eV": 2.0, "polarisation_of_plasmon_and_onset": "along a", "lowest_plasmon_eV": 19.19, "interband_onset_eV": null, "reflectance_percent": {"450 nm": 49, "550 nm": 50, "633 nm": 50, "650 nm": 50}, "permittivity_at_633_nm": {"ε1": 6.5, "ε2": 20}, "interband_ε2": {"0.5 eV": 58, "0.75 eV": 44, "1 eV": 35, "1.25 eV": 31, "1.5 eV": 26, "2 eV": 20, "3 eV": 17, "5 eV": 13}, "colour_CIELAB": {"L*": 76, "a*": 1, "b*": 1, "C*": 1}, "sunlight_absorbed_by_an_opaque_piece_percent": 46, "daylight_through_a_10_nm_film_percent": 23, "width_of_hyperbolic_range_eV": 0.0, "absorption_of_a_small_sphere_in_water_um2_per_um3": {"400 to 700 nm": 12, "700 to 1350 nm": 4.8}, "mean_interband_ε2_from_800_to_2500_nm": 37}, "structure": {"cell": {"a": 3.867, "b": 7.965, "c": 15.253}, "sites": [["Zr", "4g", 0, 0.2498, 0], ["Zr", "4i", 0, 0, 0.2], ["Ni", "8l", 0, 0.2494, 0.3527], ["Si", "4i", 0, 0, 0.4218], ["Si", "4j", 0.5, 0, 0.0745], ["Si", "8l", 0, 0.3395, 0.2004]], "relaxed_in": "r²SCAN", "starting_structure": "a calculated one from the Alexandria database"}, "ground_state": {"method": "r²SCAN", "program": "dft", "energy_above_hull_meV_per_atom": 43, "magnetic_order": "none"}, "notes_on_the_results": {"notes": ["The free electrons' plasma energy is 2.50 eV (2.9 along a, 2.5 along b and 2.0 along c). The plasmon is given for light polarised along a, where the crystal conducts best. That polarisation's ε₁ first rises through zero at 0.67 eV, but with an ε₂ of 43 that is too damped to count as a plasmon. The lowest zero that is sharp, or has little loss, is the plasmon at 19.19 eV.", "For light polarised along a, the ε₂ of the transitions between bands is already over 1 at 0.3 eV, the lowest energy that is looked at, so no onset is given. A clear window, in which it stays under 1 just above the plasmon, is looked for only where the plasmon lies under 5 eV.", "At 633 nm, depending on the polarisation, it reflects 50% along a, 46% along b and 53% along c, a contrast of 7 points.", "The absorption of a small sphere of it in water has no strong, clear peak between 0.5 and 5 eV, but rises to 39 μm² per μm³ by 5 eV. The sphere's plasmon needs ε₁ near −3.5 and a small ε₂.", "From 4.19 eV to 4.85 eV, ε₁ is negative for one polarisation and positive for another, and that is the widest of several such stretches. But to count as hyperbolic it has to be larger in size than ε₂ in both, and no such range is 0.05 eV wide. Within that stretch it comes nearest at 4.47 eV, where ε is 1.1 + 13i along a, 0.99 + 15i along b and −1.1 + 13i along c.", "The remaining notes are on the crystal's structure and ground state.", "Another structure of this formula, one from Alexandria in space group Cmcm, lies 34 meV per atom below the crystal."]}, "run_times": {"this_property": ["r²SCAN single point with independent-particle optics (16 atoms, 288 k-points, 144-point k-mesh for the optics, 189 bands, k·p interpolation between the k-points): 35 s on 16 vCPUs (AMD EPYC)."]}}